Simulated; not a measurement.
{"step": "RuF* → Ru* + F*", "covered_by": "I*, 6 in the cell, or 5.9 a nm²", "face": "Ru(0001)", "about": "Part of a network of reactions for the thermal atomic layer deposition of Ru on itself. The slab was cut from the crystal at rev-vdW-DF2's lattice (a = 2.711, c = 4.276 Å), and is 6.4 Å thick, with its lowest 50% of atoms held. In rev-vdW-DF2's tests of this slab with Cl, CO and an adatom, a finer k-mesh than the energies' moved an energy of adsorption by up to 0.01 eV (0.5%), a wider cell (where the site was the same) by 0.01 eV (0.6%), and more held layers by 0.07 eV (3.3%), where the percentages are of those energies' mean size.", "method": "Plane-wave PAW DFT in our DFT code. rev-vdW-DF2 made the structures and vibrations, from starts that learned potentials proposed, and r²SCAN+rVV10, optB88-vdW and RPBE are single points on those structures. optB88-vdW is close kin to rev-vdW-DF2, so their agreement shows little. RPBE has no dispersion, so it binds large fragments too weakly, to the slab and to each other. A star marks what is adsorbed. Energies are electronic, with no zero-point energy unless they say so. PET-MAD ran with D3 dispersion. The slab is Ru64, with its lowest 32 atoms held, in a cell of 1.02 nm² by 22.5 Å, with a dipole correction. Its k-mesh is 2×2 shifted for structures and 3×3 shifted for energies, which are extrapolated from a Gaussian smearing of 0.2 eV. Each energy had a search for lower electronic states. rev-vdW-DF2's also tested for a magnet, and the other methods have spin only where it found one. In a bond or a structure the slab's atoms are marked (s) and the layer's (l), and z is from the slab's highest atom under the layer alone. Atoms count as bonded within 1.22 times the sum of their covalent radii plus 0.1 Å, and hollows of different stacking aren't told apart. Wavenumbers are with the slab held still, so by the reduced mass the stretch of a bond to one of its atoms is too low, by up to about half where that atom is much the lighter. The layer is held still too, so the stretch of a heavy atom's bond to one of its light atoms can be several times too low. The layer's copies are spectators, and whatever the equation names is added to them. Every structure has that same count, which stay whole on the slab but are arranged anew, and its energy is taken against the layer alone, as its own search arranged it, which needn't be the lowest way. What is added can squeeze the spectators into the rest of a small cell, which can cost more than on a wide face at this coverage. Only a metal atom that is added, bare or in a complex, may bond to spectators, and not if one of its ligands is their like. Any other bond to one counts as another species, and so as another step. Whether such a layer would form, or last at a process's temperature, isn't tested here. Each reactant and product is at its lowest found, in a cell of its own with the whole layer.", "the_layer_alone_in_rev-vdW-DF2": {"copies_by_their_bonds": {"I to 3 Ru": 6}}, "search": "The learned potential PET-MAD began 18 scans and 40 guesses with the bonds half made, tried tops in 80 further arrangements of the spectators, and refined the lowest. DFT tried 3 of its lowest paths, and a lower one may exist. Moves between sites, of the spectators too, are taken to be faster than the step.", "known_errors": ["Against 15 barriers of small molecules on Ru, Rh, Ir and NiAl, derived from measurements (three are those of functionals that match molecular beams, one of them RPBE), the mean absolute error was 0.41 eV (46% of the mean size) in rev-vdW-DF2, 0.50 (55%) in r²SCAN+rVV10, 0.35 (39%) in optB88-vdW and 0.16 (18%) in RPBE. On average rev-vdW-DF2 put the 7 from the gas 0.56 eV (77%) too low, the 5 splittings on the surface 0.29 eV (31%) too low and the 3 recombinations 0.28 eV (22%) too high. In rev-vdW-DF2, 29 differences between them of over 0.2 eV (0.87 on average) were 58% off, and 86% had the right sign. So rev-vdW-DF2 missed our pass mark (0.2 eV and 25%, with differences under 50% off and 85% right in sign). RPBE met it. Trends between faces are barely tested. No measured case had a halogen, a precursor or a large ligand, or was on Mo or a silicide.", "In all 26 whole reactions that were checked against tabulated enthalpies (of metal halides, carbonyls and RuO₄), all four methods put the way from the gaseous precursor to the film too far uphill, by a mean 1.6 to 1.9 eV a molecule (47% to 57% of the mean size). Their spread doesn't show this error, and how it's shared among the steps is unknown.", "That check is of clean faces. Among spectators only two values were checked, water's binding among O on Ru and CO's barrier to burning among O on Rh (with 0.44 of a layer, against the measured 0.5), and the mean absolute error was 0.18 eV (20% of the mean size) in rev-vdW-DF2, 0.33 (37%) in r²SCAN+rVV10, 0.18 (21%) in optB88-vdW and 0.27 (30%) in RPBE. These are too few for a pass.", "A lower arrangement may exist. A fragment that is no step's reactant has seldom had such a start.", "Of 161 random states and tops on covered faces, a search twice as long from another seed found one lower by over 0.1 eV for 29 (18%), by 1.12 eV at most, and only a higher one for 25. It found one for 1 of the 2 that had none.", "In 14 random cases with no spin in the narrower cells, VASP's r²SCAN+rVV10 gave the saddles' heights over their two ends within 0.008 eV of this program's on average (1.0% of their mean size), and 0.04 eV at worst."], "outcome": "The top is a saddle that was converged on DFT's forces, with a negative curvature along its mode. DFT relaxations from its two sides gave the structures before and after it. Those could stop at 0.05 eV/Å, so either may be a shelf and no true minimum.", "top_above_the_reactants_eV": {"covered": {"rev-vdW-DF2": 0.55, "r²SCAN+rVV10": 0.64, "optB88-vdW": 0.52, "RPBE": 0.49, "range": "0.15 eV, 27% of their mean size (0.12 eV without RPBE)"}, "clean": {"r²SCAN+rVV10": 1.07, "optB88-vdW": 1.09, "RPBE": 1.28}}, "top_above_the_products_eV": {"covered": {"rev-vdW-DF2": 0.55, "r²SCAN+rVV10": 0.58, "optB88-vdW": 0.53, "RPBE": 0.53, "range": "0.05 eV, 9% of their mean size (0.05 eV without RPBE)"}, "clean": {"r²SCAN+rVV10": 0.42, "optB88-vdW": 0.4, "RPBE": 0.37}}, "reaction_energy_eV": {"covered": {"rev-vdW-DF2": 0.0, "r²SCAN+rVV10": 0.05, "optB88-vdW": -0.02, "RPBE": -0.04, "range": "0.09 eV, of values near zero (0.07 eV without RPBE)", "signs": "differ, but only by RPBE's"}, "clean": {"rev-vdW-DF2": 0.7, "r²SCAN+rVV10": 0.65, "optB88-vdW": 0.68, "RPBE": 0.92}}, "rise_of_the_top_from_the_clean_face_eV": {"r²SCAN+rVV10": 0.32, "optB88-vdW": 0.22, "RPBE": 0.31, "signs": "agree"}, "rates": {"about": "By transition-state theory, at kT/h over the highest in free energy of the top and the two sides, with no tunnelling, diffusion or count of equivalent paths. Where two fragments meet, a constant is per site, and is to be multiplied by both coverages. The adsorbate's atoms vibrate harmonically on a rigid slab, with imaginary modes and those under 50 cm⁻¹ raised to that, which understates the entropy of what is loosely bound. They leave out the layer's own vibrations and the entropy of its arrangements.", "°C": [200, 300, 400], "forward": {"rev-vdW-DF2_zero_point_change_to_the_top_eV": -0.02, "rev-vdW-DF2_prefactor_over_the_top_at_300_°C_per_s": "8.5e+12", "log10_rate_constant_per_s": {"rev-vdW-DF2": [7.3, 8.3, 9.0], "r²SCAN+rVV10": [6.3, 7.5, 8.4], "optB88-vdW": [7.7, 8.6, 9.3], "RPBE": [7.9, 8.8, 9.4], "range": [1.6, 1.3, 1.0], "range_without_RPBE": [1.4, 1.1, 0.9]}}, "backward": {"rev-vdW-DF2_zero_point_change_to_the_top_eV": -0.02, "rev-vdW-DF2_prefactor_over_the_top_at_300_°C_per_s": "4.9e+12", "log10_rate_constant_per_s": {"rev-vdW-DF2": [7.0, 8.0, 8.7], "r²SCAN+rVV10": [6.6, 7.7, 8.5], "optB88-vdW": [7.2, 8.2, 8.9], "RPBE": [7.2, 8.2, 8.9], "range": [0.6, 0.5, 0.4], "range_without_RPBE": [0.6, 0.5, 0.4]}}}, "in_rev-vdW-DF2": {"apart": {"RuF*": "Ru to 3 Ru; F to 1 Ru; Ru to a spectator's I (×3)", "Ru*": "Ru to 4 Ru; Ru to a spectator's I (×2)", "F*": "F to 1 Ru"}, "along_the_path": {"before": {"eV_against_the_top_on_the_structures_mesh": -0.1, "parting_Ru1–F2_Å": 2.12, "bonded": "Ru to 3 Ru; F to 1 Ru; Ru to a spectator's I (×3)"}, "top": {"eV_against_the_top_on_the_structures_mesh": 0.0, "parting_Ru1–F2_Å": 2.67, "bonded": "Ru to 3 Ru; F to 1 Ru; Ru to a spectator's I (×3)"}, "after": {"eV_against_the_top_on_the_structures_mesh": -0.18, "parting_Ru1–F2_Å": 3.82, "bonded": "Ru to 3 Ru; F to 1 Ru; Ru to a spectator's I (×3)"}}, "at_the_top": {"bonds_to_the_slab_Å": {"Ru1–Ru(s)": [2.5, 2.69, 3.04], "F2–Ru(s)": [2.1]}, "bader_charge_e": -0.48, "bader_charges_e": {"Ru1": 0.2, "F2": -0.67}, "work_function_eV": {"the_layer_alone": 4.43, "with_it": 4.52}, "wavenumbers_cm-1": "97i 113 128 159 164 321", "to_the_nearest_spectators_Å": ["Ru1–I(l) 2.65", "Ru1–I(l) 2.67", "Ru1–I(l) 2.67"], "structure_Å": "Ru1 0.00 0.00 2.12; F2 -1.85 1.92 1.96; Ru(s) 0.20 -2.16 -0.01; Ru(s) -1.15 0.10 -0.10; Ru(s) 1.53 0.12 -0.09; Ru(s) -2.46 2.43 0.02; I(l) -1.87 -1.81 2.59; I(l) 1.95 -1.78 2.52; I(l) 1.64 2.09 2.38"}}, "run_times": ["a search for a fragment's layers with the learned potential PET-MAD (74 atoms): 681 s on 16 vCPUs (AMD EPYC).", "anneals by molecular dynamics, and relaxations with a learned potential, and not DFT (70 atoms): 118 s on one shared H100.", "relaxations with a learned potential, and not DFT (70 atoms): 1 s on one shared H100.", "rev-vdW-DF2 relaxation of a slab in our DFT code, 4 runs (70 atoms): 32 to 42 s each on 16 vCPUs (AMD EPYC).", "rev-vdW-DF2 single point on a slab in our DFT code, with a search for lower electronic states, 3 runs (70 to 72 atoms): 19 to 364 s each on 16 vCPUs (AMD EPYC, Intel Xeon).", "a search for a fragment's poses with the learned potential PET-MAD (66 atoms): 97 s on 16 vCPUs (AMD EPYC).", "a search for a step's saddles with the learned potential PET-MAD, 2 runs (66 to 72 atoms): 668 to 1,679 s each on 16 vCPUs (AMD EPYC).", "a search for a fragment's poses among spectators with the learned potential PET-MAD (72 atoms): 239 s on 16 vCPUs (AMD EPYC).", "rev-vdW-DF2 search for a saddle and its ends in our DFT code, with the learned potential PET-MAD choosing the steps (72 atoms): 1,130 s on 16 vCPUs (Intel Xeon).", "r²SCAN+rVV10 single point on a slab in our DFT code, with a search for lower electronic states, 2 runs (70 to 72 atoms): 115 to 412 s each on 16 vCPUs (AMD EPYC, Intel Xeon).", "optB88-vdW single point on a slab in our DFT code, with a search for lower electronic states, 2 runs (70 to 72 atoms): 50 to 55 s each on 16 vCPUs (AMD EPYC).", "RPBE single point on a slab in our DFT code, with a search for lower electronic states, 2 runs (70 to 72 atoms): 35 to 43 s each on 16 vCPUs (AMD EPYC).", "rev-vdW-DF2 force constants of an adsorbate by finite differences in our DFT code (72 atoms): 154 s on 16 vCPUs (AMD EPYC)."]}